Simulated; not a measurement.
{"formula": "Sr1.5Ba0.5Ti6O13", "space_group": "C2/m", "property": "random alloy", "of": {"alloy": "(Sr1-xBax)2Ti6O13", "x": 0.25}, "method": {"name": "r²SCAN+U (U = 1.4 eV on Ti) on a special quasirandom cell of 126 atoms, at 0 K and without the entropy of mixing; the gap is HSE06's without spin–orbit coupling, from that cell's highest filled level to its lowest empty one", "program": "The DFT code, and icet 4.0 for the arrangement", "known_error": "We have no test on such magnets, and in our tests on 44 magnetic insulators of 3d metals HSE06 missed the measured gap by 0.7 eV on average."}, "notes": ["The gap is that of one small arrangement, whose outermost levels may lie on a few atoms, so it can differ in a larger cell.", "In our tests two codes' mixing energies differed by up to 1.3 meV per atom, which here would be 0.07 eV in the interaction parameter.", "HSE06 can hold up the moments of an open d shell, and open a false gap in a compound that is really a metal, or make a real gap far too wide.", "r²SCAN+U can choose the wrong magnetic order for an end member, or give one to a crystal that really has none.", "The cell holds only 3 Ba atoms, so it is a rough stand-in for a random alloy.", "The formation energy is relative to fcc Sr (ferromagnetic in r²SCAN, unlike the real metal; the moments lower that metal by about 8 meV per Sr atom), bcc Ba, Ti's fitted energy and O₂'s fitted energy."], "caution": "Some of these results are doubtful; see the notes after them.", "structure": {"cell": {"a": 14.916, "b": 3.909, "c": 9.101, "beta": 98.34}, "sites": [[{"Sr": 0.75, "Ba": 0.25}, "4i", 0.4506, 0, 0.2227], ["Ti", "4i", 0.1207, 0, 0.0984], ["Ti", "4i", 0.1655, 0, 0.4435], ["Ti", "4i", 0.2453, 0, 0.7758], ["O", "2a", 0, 0, 0], ["O", "4i", 0.0663, 0, 0.3002], ["O", "4i", 0.1262, 0, 0.6204], ["O", "4i", 0.1665, 0, 0.9165], ["O", "4i", 0.236, 0, 0.2484], ["O", "4i", 0.3003, 0, 0.5694], ["O", "4i", 0.3758, 0, 0.8872]], "relaxed_in": "r²SCAN+U", "starting_structure": "one between the relaxed Sr2Ti6O13 and Ba2Ti6O13, both begun in the structure of Sr2Ti6O13, which is a measured one from the Crystallography Open Database"}, "values": {"band_gap_eV": 1.37, "mixing_energy_meV_per_atom": 0.4, "interaction_parameter_eV_per_shared_site": 0.02, "formation_energy_eV_per_atom": -3.333, "net_spin_moment_μB_per_atom": 0.0, "mean_sizes_of_spin_moments_in_atomic_spheres_μB": {"Ti": 0.16}, "density_g_per_cm3": 4.4, "volume_Å3_per_atom": 12.5, "volume_above_vegards_law_percent": 0.0}, "ground_state": {"method": "r²SCAN+U", "program": "dft", "energy_above_hull_meV_per_atom": 18}, "notes_on_the_results": {"notes": ["Among measured and predicted phases the hull is of BaTi6O12 (C2/m), SrTiO3 (I4/mcm) and Ti3O5 (Cmc2_1), and lies 18 meV per atom below the end members in this structure, from which the mixing energy is taken.", "The cell's spins were started in the antiferromagnetic order that was found for Sr2Ti6O13. No other start was tried, so a lower state may exist, and a real alloy's spins may be disordered. The mixing energy is taken from each end member's own lowest state, which for Ba2Ti6O13 is antiferromagnetic.", "A U can give moments to a compound with one d electron that really has none, as it does the metal SrVO₃, and VO₂, whose ions really pair. An end member here has similarly small moments, so the alloy's values may share that doubt.", "The structure is the supercell's average, in Sr2Ti6O13's symmetry, and the atoms lie up to 0.09 Å from its sites. A learned potential took the relaxation's first steps, and DFT finished it.", "The Ti₃O₅ on the hull lies 24 meV per atom below a measured form, which is in space group C2/m (COD 2310725)."]}, "run_times": {"this_property": ["The learned potential PET-MAD, first guess at the structure, which DFT may not use, 2 runs (21 atoms): 12 to 14 s each on 4 vCPUs (AMD EPYC).", "r²SCAN+U single point, 4 runs (21 atoms, spin-polarised): from 26 s (36 k-points) to 48 s (48 k-points) on 4 vCPUs (Intel Xeon), summing to 2.4 min.", "r²SCAN+U single point, 17 runs: from 7 s (21 atoms, 120 k-points, light settings) to 47 s (42 atoms, 80 k-points, spin-polarised) on 16 vCPUs (AMD EPYC), summing to 7.4 min.", "r²SCAN+U search for the lowest filling of the orbitals, 3 runs (21 atoms, 10 k-points, spin-polarised, light settings): 31 s to 2.4 min each on 4 vCPUs (AMD EPYC), summing to 5.1 min.", "r²SCAN+U relaxation, 3 runs (spin-polarised): from 19 s (21 atoms, 60 k-points, 6 steps) to 1.7 min (42 atoms, 48 k-points, 7 steps) on 16 vCPUs (AMD EPYC), summing to 2.8 min.", "r²SCAN+U single point, 2 runs (21 atoms, 120 k-points, spin-polarised, light settings): 21 to 99 s each on 16 vCPUs (AMD EPYC).", "r²SCAN+U single point with band energies, 2 runs (42 atoms, 80 k-points, spin-polarised): 97 s (bands at 52 k-points) and 2.6 min (bands at 153 k-points) on 16 vCPUs (AMD EPYC).", "r²SCAN+U single point, 2 runs (21 atoms, 36 k-points, spin-polarised): 21 to 23 s each on 4 vCPUs (AMD EPYC).", "r²SCAN+U single point, 22 runs: from 8 s (21 atoms, 108 k-points, light settings) to 10 min (126 atoms, 36 k-points, spin-polarised) on 16 vCPUs (AMD EPYC), summing to 21 min.", "r²SCAN+U relaxation, 4 runs: from 25 s (21 atoms, 144 k-points, 10 steps) to 7.4 min (126 atoms, 18 k-points, spin-polarised, 4 steps) on 16 vCPUs (AMD EPYC), summing to 10 min.", "r²SCAN+U single point with band energies, 5 runs (spin-polarised): from 46 s (42 atoms, 72 k-points, bands at 15 k-points) to 24 min (126 atoms, 36 k-points, bands at 53 k-points) on 16 vCPUs (AMD EPYC), summing to 49 min.", "The learned potential PET-OMat, relaxations of the shaken end members, with the choice of their supercell (126 atoms): 55 s on 4 vCPUs (AMD EPYC).", "icet and the learned potential PET-OMat, search for a special quasirandom structure, and its relaxation to start DFT from (126 atoms): 53 s on 4 vCPUs (AMD EPYC).", "r²SCAN+U relaxation, unconverged (126 atoms, 18 k-points, spin-polarised, 6 steps): 15 min on 16 vCPUs (AMD EPYC).", "HSE06 single point with band energies (126 atoms, 4 k-points, bands at 3 k-points, spin-polarised): 9.2 min on 32 vCPUs (AMD EPYC).", "Together these used 35 vCPU-hours.", "Its runs, timed or not, include those on its pure end members."]}}